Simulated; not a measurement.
{"formula": "PtSbS4", "space_group": "C2/m", "property": "Mössbauer parameters", "of": {"nucleus": "121Sb"}, "method": {"name": "r²SCAN+rVV10", "program": "dft", "known_error": "In our tests its isomer shifts missed 16 measured ones by 0.5 mm/s on average, and its quadrupole couplings missed 83 measured ones of various elements, three of them Sb's, by 10% in the median."}, "notes": ["The parameters are for atoms at rest. Velocities are for the γ ray of 37.13 keV. The coupling is eQVzz, for the ground level's tabulated quadrupole moment Q of −543 mb (Stone, IAEA, INDC(NDS)-0833, 2021).", "The isomer shift is against InSb, from the density at the nucleus by a straight line that is fitted to the measured shifts of 16 sites. In our tests that line put InSb itself at +0.47 mm/s, and not at zero. How well it ranks similar crystals hasn't been tested.", "Spin–orbit coupling is left out, which can move the gradients at and beside Pt and Sb. In our tests it moved some heavy elements' by next to nothing, and Bi's in Bi₂Se₃ by over half."], "values": {"sites": {"Sb": {"isomer_shift_mm_per_s": -3.6, "quadrupole_coupling_mm_per_s": -2.95, "Vzz_1e21_V_per_m2": 6.72, "asymmetry": 0.47, "Vzz_axis": "at 54° to its shortest bond (to S)"}}}, "structure": {"cell": {"a": 11.545, "b": 3.603, "c": 6.229, "beta": 100.82}, "sites": [["Pt", "2a", 0, 0, 0], ["Sb", "2d", 0, 0.5, 0.5], ["S", "4i", 0.1284, 0, 0.3496], ["S", "4i", 0.3814, 0, 0.0982]], "relaxed_in": "r²SCAN+rVV10", "starting_structure": "a calculated one from the Alexandria database"}, "ground_state": {"method": "r²SCAN+rVV10", "program": "dft", "energy_above_hull_meV_per_atom": 77, "magnetic_order": "none"}, "notes_on_the_results": {"notes": ["By Löwdin's projections, Sb's valence shell holds 1.71 s and 2.39 p electrons, of which the p orbital along the axis of Vzz holds 0.76 electrons, and the two across it 0.81 each on average. These counts move charge from anions to cations, so they compare only between sites with like neighbours, and to about 0.03 electron. In our tests an imbalance of under 0.2 electron followed the gradient poorly. In a few test crystals an s electron was worth about −19 mm/s of shift, and a p electron +1."]}, "run_times": {"this_property": ["r²SCAN+rVV10 single point with electric field gradients, 2 runs (6 atoms): 12 s (1,600 k-points) and 18 s (3,430 k-points) on 16 vCPUs (AMD EPYC).", "r²SCAN+rVV10 single point (6 atoms, 768 k-points): 12 s on 16 vCPUs (AMD EPYC).", "Together these used 11 vCPU-minutes."]}}